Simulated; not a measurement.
{"formula": "Sc3Co2In3", "space_group": "Immm", "property": "magnetocrystalline anisotropy and orbital moments", "method": {"name": "r²SCAN with spin–orbit coupling, in the projected form, by second variation, summed by tetrahedra", "program": "dft", "known_error": "On 20 ferromagnetic metals in our tests, given their measured structures and orders, it had the measured easy direction for 16 and the anisotropy constant within a factor of two for 10, but another order can reverse its sign. r²SCAN has no unique form for spins that can tilt. On 60 random magnets with small cells, in the DFT code but with smearing, older PAW data and coarser k-meshes, the spin–orbit part in its multicollinear form, which we trust less, differed from the projected form's by a median of 21%, and had the other sign for 6. In the projected form, second variation came within 10% of self-consistent runs for 56 of the 58 of those that had both."}, "notes": ["These values belong to the calculated collinear order, which may well not be the real one, and another order would have others.", "The anisotropy is for 0 K, and includes the dipolar energy. We haven't tested the orbital moments against measurements.", "An element's sites are numbered as they come in the structure.", "The remaining notes are on the crystal's structure and ground state.", "r²SCAN puts the magnetic metals Cr, Fe and Co too low in energy beside many of their compounds, so one that has been made can seem unstable, most of all where that element is among its competing phases.", "r²SCAN can give a metal moments that are too large, or that the real one lacks, and can choose the wrong order."], "caution": "The crystal's structure or ground state is in some doubt; see the notes after the results.", "structure": {"cell": {"a": 4.4, "b": 4.467, "c": 15.475}, "sites": [["Sc", "2a", 0, 0, 0], ["Sc", "4j", 0.5, 0, 0.348], ["Co", "4i", 0, 0, 0.244], ["In", "2c", 0.5, 0.5, 0], ["In", "4j", 0.5, 0, 0.1476]], "relaxed_in": "r²SCAN", "starting_structure": "a calculated one from the Alexandria database"}, "values": {"anisotropy_constant_MJ_per_m3": 0.14, "anisotropy_energy_meV_per_magnetic_atom": 0.068, "easy_axis": "b", "hard_axis": "c", "direction_is_clear_of_the_k_point_error": true, "orbital_moments_μB": {"spins along b": {"Sc2": -0.01, "Co": 0.073}, "spins along a": {"Sc2": -0.009, "Co": 0.065}}}, "ground_state": {"method": "r²SCAN", "program": "dft", "energy_above_hull_meV_per_atom": 49, "magnetic_order": "antiferromagnetic", "kind_of_order_is_decided_in_this_method": false}, "notes_on_the_results": {"notes": ["In the calculated order, spins are parallel out to 7.05 Å, and opposed in all of the Co–Co pairs at 7.55 Å and in all at 7.92 Å. The real crystal's pattern can be another.", "Spin–orbit coupling is added to the collinear state by second variation. In r²SCAN the spin moments within atomic spheres are Sc2 ±0.19, Co ±1.52 μB.", "The easiest direction is b. Spins along a cost 0.068 meV per magnetic atom more, and along c, the hardest, 0.147. The barrier between the first two is K = 0.143 MJ/m³, to within about 0.020 from the k-points and how they are summed.", "In meV per magnetic atom, the energy along a less that along b is made of +0.073 from spin–orbit coupling in second variation with smearing, −0.005 from removing the smearing and −0.001 from the dipolar fields between the atoms (without a sample's shape). Half the change in each element's spin–orbit energy is Sc +0.003, Co +0.022, In +0.048. That splits what two elements cause together equally between them, and would add up to the first part if second order were exact.", "Orbital moments are means over a site's atoms, projected on orthogonalised (Löwdin) atomic orbitals, in second variation, and positive where parallel to the atom's spin.", "The dipolar part is summed over the spin density of the run without spin–orbit coupling. It leaves out each atom's field on itself, taking an atom to be all the points that lie nearest to it.", "In its projected form, r²SCAN sees the spin density only along the direction that is being tested, so a tilt of the spins away from that direction has no exchange field.", "The finest k-mesh has 1,152 points. The directions' energies are summed on it by tetrahedra, which have no smearing but converge more slowly with the k-mesh. The density, the spin and orbital moments and the elements' shares have a Gaussian smearing of 0.1 eV. The PAW data and the cutoff, of 561 eV, are the defaults of the DFT code.", "The remaining notes are on the crystal's structure and ground state.", "The crystal's relaxation moved far from the starting structure.", "The crystal's relaxation began in space group C2/m with 8 atoms in the primitive cell, and ended within 0.03 Å of the higher symmetry of space group Immm.", "The magnetic order is undecided, since the lowest states are too close to rank with confidence."]}, "run_times": {"this_property": ["r²SCAN single point (16 atoms, 144 k-points, spin-polarised): 64 s on 8 vCPUs (Intel Xeon).", "NumPy and SciPy, dipolar sum over the spin density: 10 s on 8 vCPUs (Intel Xeon).", "r²SCAN single point with force-theorem magnetic anisotropy, continued from the converged state (16 atoms, 144 k-points, 1,152-point k-mesh for the non-self-consistent bands, spin-polarised): 8.4 min on 8 vCPUs (Intel Xeon).", "Together these used 77 vCPU-minutes."]}}